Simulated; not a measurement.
{"series": "Interstitial Fe at the 90° Shockley partial (double period) in diamond-cubic elements", "what_changes": "the host", "about": "These values are gathered from the members' own records, and the series may have further members that aren't given here. A pair of members is compared in the methods that have both. The methods disagree on it if two put it in opposite orders, each by more than any stated margin, and it's otherwise too close to tell if one is within that margin. Signs are counted likewise. A percentage is null where the mean size is within the margin. Agreement between methods doesn't show that they're right.", "quantities": [{"quantity": "the binding energy at the best place found, with the Fermi level at mid-gap unless a note says otherwise, in eV (positive for attraction)", "methods_and_checks": ["Plane-wave PAW DFT, on periodic arrays of dislocations 1 to 4 nm apart. r²SCAN relaxed the structures, and the other methods are single points. This kind of calculation missed its small check against measurements. In Si, r²SCAN binds neutral O 44% and neutral B 90% more strongly than measured, and neutral Au 53% more weakly, though measurements average over sites. A weaker check of sites, mostly against images of nitride alloys, passed with 9 of 10: in eight cases in GaN, AlN and diamond (four from one experiment) r²SCAN puts the solute on the observed side of the core, as its size alone would, and in GaN it picks the dislocation that gathers more Al, but not the one that gathers more Mg. Binding energies in other hosts, and the charge levels, are unchecked."], "members": [{"member": "Si", "note": "Its charge is +1 at the core and +1 in the perfect crystal.", "r²SCAN": 0.2, "HSE06": 0.16, "dielectric-dependent r²SCAN hybrid": 0.18}, {"member": "Ge", "note": "Its charge is +1 at the core and +1 in the perfect crystal. Its record lists doubts.", "r²SCAN": 0.48, "HSE06": 0.28, "dielectric-dependent r²SCAN hybrid": 0.44}], "agreement": {"margin": 0.03, "all methods": {"on_each_member's_sign": {"agree": 2, "disagree": 0}, "on_each_pair's_order": {"agree": 1, "disagree": 0}}, "HSE06 against r²SCAN": {"on_each_member's_sign": {"agree": 2, "disagree": 0}, "on_each_pair's_order": {"agree": 1, "disagree": 0}, "mean_difference": -0.12, "mean_absolute_difference_as_percent_of_the_mean_size": 35.3, "mean_absolute_difference_in_changes_between_members_as_percent_of_their_mean_size": 57.1}, "dielectric-dependent r²SCAN hybrid against r²SCAN": {"on_each_member's_sign": {"agree": 2, "disagree": 0}, "on_each_pair's_order": {"agree": 1, "disagree": 0}, "mean_difference": -0.03, "mean_absolute_difference_as_percent_of_the_mean_size": 8.8, "mean_absolute_difference_in_changes_between_members_as_percent_of_their_mean_size": 7.1}}}]}